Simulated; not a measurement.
{"formula": "MgAg4Ga3", "space_group": "C2/m", "property": "optical response and colour of a metal", "method": {"name": "r²SCAN", "program": "dft", "known_error": "In our tests on 21 metals, its reflectance near 633 nm missed the measured one by 4 percentage points in the median, but by 19 to 28 in copper, TiN and AuAl₂, and in an earlier test by 38 in VN."}, "notes": ["The spectrum is that of independent particles, without local fields or spin–orbit coupling. The free electrons' damping isn't calculated, but taken as 0.1 eV. The transitions between bands are smeared by 0.1 eV, and their lifetimes, which would smooth peaks and dips, are left out.", "A reflectance is a flat surface's at normal incidence, and the colour is that of its mirror reflection in daylight. They and ε are means over polarisations. The film is free-standing and has that mean ε, and the sunlight is AM1.5G. The sphere is far smaller than the wavelength, and a value for a range is a mean over photon energy.", "r²SCAN puts the filled d bands of Ag too high, so any transitions from them begin too low, in a true metal by some tenths of an eV.", "The lowest plasmon is taken as the first energy at which ε₁ rises through zero with an ε₂ under 2, or under 5 if that zero is sharp. The strongest peak of energy loss can lie far higher. Over 8 eV ε₁ often grazes zero, so the plasmon can be many eV wide, and another zero could have counted. Its energy hasn't been tested against measurement."], "structure": {"cell": {"a": 18.782, "b": 3.042, "c": 5.018, "beta": 105.35}, "sites": [["Mg", "2a", 0, 0, 0], ["Ag", "4i", 0.1269, 0, 0.4536], ["Ag", "4i", 0.374, 0, 0.0495], ["Ga", "2d", 0, 0.5, 0.5], ["Ga", "4i", 0.2488, 0, 0.2476]], "relaxed_in": "r²SCAN", "starting_structure": "a calculated one from the Alexandria database"}, "values": {"unscreened_plasma_energy_of_free_electrons_eV": 7.15, "least_unscreened_plasma_energy_over_polarisations_eV": 6.47, "polarisation_of_plasmon_and_onset": "in the direction in which the crystal conducts best", "lowest_plasmon_eV": 10.02, "interband_onset_eV": null, "reflectance_percent": {"450 nm": 79, "550 nm": 79, "633 nm": 80, "650 nm": 80}, "permittivity_at_633_nm": {"ε1": -24, "ε2": 18}, "interband_ε2": {"0.5 eV": 122, "0.75 eV": 69, "1 eV": 51, "1.25 eV": 35, "1.5 eV": 24, "2 eV": 16, "3 eV": 6.4, "5 eV": 3.4}, "plasmonic_quality_−ε1/ε2_at_633_nm": 1.4, "colour_CIELAB": {"L*": 91, "a*": 0, "b*": 0, "C*": 0}, "sunlight_absorbed_by_an_opaque_piece_percent": 18, "daylight_through_a_10_nm_film_percent": 20, "width_of_hyperbolic_range_eV": 0.0, "absorption_of_a_small_sphere_in_water_um2_per_um3": {"400 to 700 nm": 9.9, "700 to 1350 nm": 2.1}, "mean_interband_ε2_from_800_to_2500_nm": 54}, "ground_state": {"method": "r²SCAN", "program": "dft", "energy_above_hull_meV_per_atom": 58, "magnetic_order": "none"}, "notes_on_the_results": {"notes": ["The free electrons' plasma energy is 7.15 eV (7.7 along b, 7.2 along c and 6.5 perpendicular to the bc plane). The plasmon is given for light polarised in the direction in which the crystal conducts best. With the transitions between bands, the lowest plasmon lies at 10.02 eV, where that polarisation's ε₁ rises through zero and ε₂, with the free electrons' part, is 1.2.", "For light polarised in the direction in which the crystal conducts best, the ε₂ of the transitions between bands is already over 1 at 0.3 eV, the lowest energy that is looked at, so no onset is given. A clear window, in which it stays under 1 just above the plasmon, is looked for only where the plasmon lies under 5 eV.", "At 633 nm, by axis, ε is −29 + 14i along b, −28 + 17i at 5° from c and −15 + 22i nearly perpendicular to the bc plane. Depending on the polarisation, the reflectance runs from 70 to 86%, a contrast of 16 points.", "The absorption of a small sphere of it in water has no strong, clear peak between 0.5 and 5 eV, but rises to 151 μm² per μm³ by 5 eV. The sphere's plasmon needs ε₁ near −3.5 and a small ε₂."]}, "run_times": {"this_property": ["r²SCAN single point with independent-particle optics (8 atoms, 405 k-points, 106 bands, k·p interpolation between the k-points): 75 s on 4 vCPUs (AMD EPYC)."]}}